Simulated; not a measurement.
{"formula": "MoSbOF9", "space_group": "P2_1/c", "property": "lattice thermal conductivity", "of": {"temperature_K": 600}, "method": {"name": "the phonons' Boltzmann equation by relaxation times, with three-phonon and isotope scattering, and wave-like tunnelling between branches, on forces from r²SCAN+rVV10", "program": "The DFT code and phono3py 4.13, with our own scripts for the force constants", "known_error": "In our tests near 300 K, some in PBEsol, crystals that were too anharmonic for this method or had imaginary modes came out at 0.3 to 4 times the measured value."}, "notes": ["Wavevectors q are in the reciprocal axes of the conventional cell.", "The values leave out spin–orbit coupling.", "The remaining notes are on the crystal's structure and ground state.", "In a wide-gap oxide of Ti, V, Nb, Ta, Mo or W, the gap in r²SCAN+rVV10 is typically 0 to 15% below the measured edge of absorption, by our tests."], "caution": "Some of these results are doubtful; see the notes after them.", "structure": {"cell": {"a": 7.143, "b": 10.259, "c": 11.451, "beta": 126.07}, "sites": [["Mo", "4e", 0.0021, 0.1828, 0.1536], ["Sb", "4e", 0.4014, 0.0181, 0.6844], ["O", "4e", 0.2589, 0.7467, 0.4417], ["F", "4e", 0.0498, 0.5199, 0.3125], ["F", "4e", 0.0346, 0.1377, 0.0123], ["F", "4e", 0.1308, 0.2531, 0.3311], ["F", "4e", 0.1662, 0.1502, 0.6461], ["F", "4e", 0.1869, 0.6109, 0.145], ["F", "4e", 0.2806, 0.0227, 0.489], ["F", "4e", 0.3763, 0.1128, 0.2815], ["F", "4e", 0.3963, 0.6541, 0.7766], ["F", "4e", 0.4835, 0.5154, 0.6207]], "relaxed_in": "r²SCAN+rVV10", "starting_structure": "a measured one from the Crystallography Open Database"}, "values": {"conductivity_W_per_m_K": null}, "ground_state": {"method": "r²SCAN+rVV10", "program": "dft", "energy_above_hull_meV_per_atom": 0, "magnetic_order": "none"}, "notes_on_the_results": {"notes": ["The conductivity isn't settled, since the fitted force constants give imaginary phonons, among them a long sound wave of 4i cm⁻¹ at q = (0, 1/12, 0) (in the Brillouin zone of P2_1/c), with 53% of its kinetic energy on F, 23% on Sb and 19% on Mo, which may be the fit's error or a real instability.", "With the imaginary modes simply left out, phono3py gives 0.53 W/(m K) at 600 K, as a mean over directions, with principal values from 0.43 to 0.58. That is by relaxation times and tunnelling, and without four-phonon scattering. It may be far off, and counts as no value. In our test in DFT, five real crystals with modes of up to 110i cm⁻¹ came out at 0.3 to 1.9 times their measured conductivities.", "In its harmonic spectrum, by frozen waves, a mode at Γ or on the zone's boundary is too soft, beside the calculation's noise, to be sure of its frequency or that it's real.", "The remaining notes are on the crystal's structure and ground state.", "Its volume ends 9% smaller than in the measured structure from which it began. The calculation leaves out thermal and zero-point expansion."]}, "run_times": {"this_property": ["Drawing of randomly displaced supercells: 7 s on 4 vCPUs (AMD EPYC).", "r²SCAN+rVV10 single point, 74 runs: from 12 s (192 atoms, 1 k-point) to 3.0 min (240 atoms, 4 k-points) on 16 vCPUs, summing to 43 min.", "r²SCAN DFPT permittivity and Born charges with their ground state (48 atoms, 16 k-points, further k-points of its own for the field's response): 46 s on 16 vCPUs (AMD EPYC).", "phono3py, harmonic phonons, after a fit of force constants to given forces (48 atoms, 105 q-points): 20 min on 16 vCPUs (AMD EPYC).", "phono3py, phonon Boltzmann transport by relaxation times with three-phonon scattering, after a fit of force constants to given forces (48 atoms, 105 q-points): 21 min on 16 vCPUs (AMD EPYC).", "Together these used 23 vCPU-hours."]}}